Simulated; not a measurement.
{"formula": "K3Mg2H7", "space_group": "I4/mmm", "property": "band gap under pressure", "method": {"name": "r²SCAN, from cells of slightly less and more volume with the shape and atoms relaxed, at 0 K", "program": "dft", "known_error": "In our tests of r²SCAN on nine mostly stiff crystals without moments, the gap's dE/d ln V was on average 1.0 eV from the measured one and its dE/dP 7 meV per GPa, though a soft crystal's error per GPa can be many times that."}, "notes": ["The remaining notes are on the crystal's structure and ground state.", "The gap in r²SCAN is typically 20 to 30% too narrow, by our tests."], "values": {"gap_slope_with_pressure_meV_per_GPa": 93.3, "gap_slope_with_log_volume_eV": -2.64, "least_direct_gap_slope_with_log_volume_eV": -1.31, "hydrostatic_bulk_modulus_GPa": 28.3}, "structure": {"cell": {"a": 4.003, "c": 21.491}, "sites": [["K", "2a", 0, 0, 0], ["K", "4e", 0, 0, 0.1833], ["Mg", "4e", 0, 0, 0.4068], ["H", "2b", 0, 0, 0.5], ["H", "4e", 0, 0, 0.314], ["H", "8g", 0, 0.5, 0.0927]], "relaxed_in": "r²SCAN", "starting_structure": "a calculated one, made by putting other elements into a structure from the Materials Project or the Crystallography Open Database and relaxing it with the learned potential PET-OMat"}, "ground_state": {"method": "r²SCAN", "program": "dft", "energy_above_hull_meV_per_atom": 0, "band_gap_eV": 4.06, "magnetic_order": "none"}, "notes_on_the_results": {"notes": ["With 2% less and more volume (steps of 0.02 in ln V), and the shape and atoms relaxed, the pressure changes by +0.59 and −0.54 GPa, which is a bulk modulus of 28.3 GPa. Each 1% of volume changes a by 0.31% and c by 0.39%.", "The r²SCAN gap changes by +54 meV when squeezed and by −52 meV when stretched, so dE/d ln V is −2.64 eV and dE/dP is 93.3 meV per GPa.", "The least direct gap changes by +26 meV when squeezed and by −26 meV when stretched, so its dE/d ln V is −1.31 eV and its dE/dP is 46.1 meV per GPa."]}, "run_times": {"this_property": ["r²SCAN relaxation in a fixed cell, 5 runs (12 atoms, 243 k-points): from 5 s (3 steps) to 12 s (4 steps) on 16 vCPUs, summing to 38 s.", "r²SCAN single point with band energies, 3 runs (12 atoms, 64 k-points, bands at 29 k-points): 8 to 9 s each on 4 vCPUs (Intel Xeon), summing to 25 s.", "Together these used 12 vCPU-minutes."]}}